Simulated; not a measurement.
{"formula": "Ti4CrIn3", "space_group": "P4/mmm", "property": "magnetic moments under pressure", "method": {"name": "r²SCAN, from cells of slightly less and more volume with the shape and atoms relaxed, at 0 K", "program": "dft", "known_error": "In our tests of r²SCAN on three strongly magnetic metals, the net moment's fall with pressure was within 12% of the measured one in two of them, but three times too small in YFe₂, and in 29 crystals whose d ln m/d ln V was 1 or more, another meta-GGA found no magnetic order in half, and typically differed by a factor of two in the rest."}, "notes": ["The remaining notes are on the crystal's structure and ground state.", "r²SCAN puts the magnetic metals Cr, Fe and Co too low in energy beside many of their compounds, so one that has been made can seem unstable, most of all where that element is among its competing phases.", "r²SCAN can give a metal moments that are too large, or that the real one lacks, and can choose the wrong order."], "caution": "The crystal's structure or ground state is in some doubt; see the notes after the results.", "values": {"log_moment_slope_with_log_volume": 3.52, "hydrostatic_bulk_modulus_GPa": 109}, "structure": {"cell": {"a": 3.11, "c": 14.703}, "sites": [["Ti", "2g", 0, 0, 0.0927], ["Ti", "2g", 0, 0, 0.3623], ["Cr", "1c", 0.5, 0.5, 0], ["In", "1d", 0.5, 0.5, 0.5], ["In", "2h", 0.5, 0.5, 0.2291]], "relaxed_in": "r²SCAN", "starting_structure": "a calculated one from the Alexandria database"}, "ground_state": {"method": "r²SCAN", "program": "dft", "energy_above_hull_meV_per_atom": 41, "magnetic_order": "ferrimagnetic", "kind_of_order_is_decided_in_this_method": false}, "notes_on_the_results": {"notes": ["With 2% less and more volume (steps of 0.02 in ln V), and the shape and atoms relaxed, in the same magnetic order, the pressure changes by +2.28 and −2.08 GPa, which is a bulk modulus of 109 GPa. Each 1% of volume changes a by 0.24% and c by 0.52%.", "The integral of the spin density's size, which is 0.29 μB per atom, changes by −6.83% when squeezed and by +7.25% when stretched, so d ln m/d ln V is 3.52. The net moment changes by −0.012 and +0.017 μB per formula unit.", "The remaining notes are on the crystal's structure and ground state.", "The magnetic order is undecided, since the lowest states are too close to rank with confidence."]}, "run_times": {"this_property": ["r²SCAN relaxation in a fixed cell, 5 runs (8 atoms, 676 k-points, spin-polarised): from 13 s (1 step) to 28 s (4 steps) on 16 vCPUs (AMD EPYC), summing to 1.8 min."]}}